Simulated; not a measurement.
{"formula": "LaPdSn", "space_group": "Pnma", "property": "electric field gradients and quadrupole couplings", "method": {"name": "r²SCAN", "program": "our DFT code", "known_error": "In our tests on 74 crystals, 83 quadrupole couplings of various elements lay typically 10% from the measured ones, and within 25% four times in five, though small ones can be far off."}, "notes": ["The gradients are for atoms at rest. Vzz is the tensor's principal value of largest size. A coupling is the size of eQVzz/h, for the isotope's tabulated quadrupole moment Q (Stone, IAEA, INDC(NDS)-0833, 2021).", "Spin–orbit coupling is left out, which can move the gradients at and beside Sn. In our tests it moved some heavy elements' by next to nothing, and Bi's in Bi₂Se₃ by over half.", "The gradient at Pd is what is left of large parts that cancel. In our repeats of gradients over 0.3 × 10²¹ V/m² that passed our other checks, our DFT code's and VASP's sizes differed by over a quarter at 3 of 36 sites of Pd and 12 of 55 of Pt.", "The remaining notes are on the crystal's structure and ground state.", "A real form can lie above another if it is made at high pressure or temperature. DFT can also misrank two forms, as r²SCAN puts rutile above anatase, and hcp Co above bcc."], "caution": "Some of these results are doubtful; see the notes after them.", "values": {"sites": {"La": {"Vzz_1e21_V_per_m2": 3.38, "asymmetry": 0.1, "Vzz_axis": "towards a neighbouring Sn", "isotope": "139La", "quadrupole_coupling_size_MHz": 16.9, "highest_NQR_line_MHz": 3.61}, "Pd": {"Vzz_1e21_V_per_m2": 5.44, "asymmetry": 0.42, "isotope": "105Pd", "quadrupole_coupling_size_MHz": 86.8, "highest_NQR_line_MHz": 25.2}, "Sn": {"Vzz_1e21_V_per_m2": 8.74, "asymmetry": 0.13}}}, "structure": {"cell": {"a": 7.71, "b": 4.776, "c": 8.008}, "sites": [["La", "4c", 0.0157, 0.25, 0.2013], ["Pd", "4c", 0.3026, 0.25, 0.9159], ["Sn", "4c", 0.1861, 0.25, 0.5879]], "relaxed_in": "r²SCAN", "starting_structure": "a calculated one from the Materials Project"}, "ground_state": {"method": "r²SCAN", "program": "our DFT code", "energy_above_hull_meV_per_atom": 14, "magnetic_order": "none"}, "notes_on_the_results": {"notes": ["Among the atoms of La, Vzz lies along 2 different directions.", "At Pd and Sn, a coarser mesh of k-points may change the gradient by up to a quarter, or by 0.04 × 10²¹ V/m² where it is small.", "The remaining notes are on the crystal's structure and ground state.", "The crystal lies 14 meV per atom above another structure of this formula, one from the Materials Project in space group P-62m."]}, "run_times": {"this_property": ["Our DFT code, r²SCAN single point with electric field gradients, 2 runs (12 atoms): 11 s (300 k-points) and 15 s (648 k-points) on 16 vCPUs (AMD EPYC)."]}}